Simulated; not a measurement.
{"formula": "Sr3Mg2Ga4", "space_group": "C2/m", "property": "electric field gradients and quadrupole couplings", "method": {"name": "r²SCAN", "program": "dft", "known_error": "In our tests on 74 crystals, 83 quadrupole couplings of various elements lay typically 10% from the measured ones, and within 25% four times in five, though small ones can be far off."}, "notes": ["The gradients are for atoms at rest. Vzz is the tensor's principal value of largest size. A coupling is the size of eQVzz/h, for the isotope's tabulated quadrupole moment Q (Stone, IAEA, INDC(NDS)-0833, 2021). A site's number counts its element's sites in the structure's order."], "caution": "Some of these results are doubtful; see the notes after them.", "structure": {"cell": {"a": 11.931, "b": 4.616, "c": 9.252, "beta": 107.09}, "sites": [["Sr", "2a", 0, 0, 0], ["Sr", "4i", 0.3743, 0, 0.3042], ["Mg", "4i", 0.3229, 0, 0.654], ["Ga", "4i", 0.0821, 0, 0.4262], ["Ga", "4i", 0.2691, 0, 0.9381]], "relaxed_in": "r²SCAN", "starting_structure": "a calculated one from the Alexandria database"}, "values": {"sites": {"Sr1": {"Vzz_1e21_V_per_m2": -3.96, "asymmetry": 0.22, "isotope": "87Sr", "quadrupole_coupling_size_MHz": 29.2, "highest_NQR_line_MHz": 4.85}, "Sr2": {"Vzz_1e21_V_per_m2": 5.59, "asymmetry": 0.02, "isotope": "87Sr", "quadrupole_coupling_size_MHz": 41.2, "highest_NQR_line_MHz": 6.87}, "Mg": {"Vzz_1e21_V_per_m2": -0.8, "asymmetry": 0.62, "isotope": "25Mg", "quadrupole_coupling_size_MHz": 3.83, "highest_NQR_line_MHz": 1.08}, "Ga1": {"Vzz_1e21_V_per_m2": -4.93, "asymmetry": 0.99, "isotope": "69Ga", "quadrupole_coupling_size_MHz": 20.4, "highest_NQR_line_MHz": 11.7}, "Ga2": {"Vzz_1e21_V_per_m2": 3.06, "asymmetry": 0.08, "Vzz_axis": "at 82° to its shortest bond (to Ga)", "isotope": "69Ga", "quadrupole_coupling_size_MHz": 12.7, "highest_NQR_line_MHz": 6.34}}}, "ground_state": {"method": "r²SCAN", "program": "dft", "energy_above_hull_meV_per_atom": 56, "magnetic_order": "none"}, "notes_on_the_results": {"notes": ["By Löwdin's projections, Ga1's p orbital along the axis of Vzz holds 1.03 electrons, and the two across it 0.87 each on average; Ga2's p orbital along the axis of Vzz holds 0.83 electrons, and the two across it 0.82 each on average. These counts move charge from anions to cations, so they compare only between sites with like neighbours, and to about 0.03 electron. In our tests an imbalance of under 0.2 electron followed the gradient poorly.", "At Sr1, Sr2 and Mg, a coarser mesh of k-points may change the gradient by up to a quarter, or by 0.04 × 10²¹ V/m² where it is small.", "Where the asymmetry is near 1, Vzz's sign and axis say little."]}, "run_times": {"this_property": ["r²SCAN single point with electric field gradients, 2 runs (9 atoms): 19 s (768 k-points) and 40 s (1,728 k-points) on 16 vCPUs (AMD EPYC).", "r²SCAN single point (9 atoms, 450 k-points): 19 s on 16 vCPUs (AMD EPYC).", "Together these used 21 vCPU-minutes."]}}